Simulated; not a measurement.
{"material": "amorphous Ge₂₆In₁₉Se₅₅", "family": "selector and phase-change alloys", "design": {"base": "Se", "second": "Ge", "second_percent": 26, "third": "In", "third_percent": 19, "fourth": null, "fourth_percent": 0}, "nominal_atomic_percent": {"Ge": 26.0, "In": 19.0, "Se": 55.0}, "method": "One cell of this glass, which learned potentials quenched from the melt and DFT then relaxed. One cell's values scatter about the glass's. The melts were cooled under a load, which was chosen to bring six trial glasses near their measured densities. So fast a quench leaves more disorder than a real glass has, and the composition may really crystallise or unmix. VASP then calculated the cells in r²SCAN+rVV10 at one k-point, without spin. A cell counts as relaxed if no force is over 0.15 eV/Å. A learned potential proposes how the ions follow a strain or a field, and directions in which it slides are pinned. That can leave one cell's modulus a fifth too high. The moduli are Voigt's averages, an upper bound. Neighbours are counted within 0.4 Å of the sum of their covalent radii but not across four-membered rings, and their means are over the atoms. The mean bond length averages each kind of bond's median. The formation energy is from the elements' crystals and molecules, whose runs had their own cutoff and k-meshes, with no correction. The electrons' responses are plain r²SCAN's. The spectrum is of independent electrons on a finer mesh, with the empty bands raised by HSE06's shift. Tauc's line is fitted where α is 100,000 to 400,000 per cm. The index is at 1550 nm, from that spectrum alone. The index leaves out the defects' absorption, below the Tauc gap or under 0.25 eV in r²SCAN. A nearly gapless cell's index can be a fifth from the others'.", "check_against_measurements": {"summary": "Against measurements on chalcogenide films and glasses, this method's mean error, and its root-mean-square error in a change, were: density 3% low and 4% (32 cases, and 1 with no value); Young's modulus 14% low and 20% (32 cases); index 7% high and 11% (18 cases); dielectric constant κ 4% high and 24% (8 cases, and 2 with no value); Tauc gap 22% low and 29% (27 cases). Over amorphous materials of all sorts, they were 1% high and 2% for 50 bond lengths, and 1% high and 13% for 53 coordination numbers. Between like materials the Tauc gap did no better than predicting no change. There were too few cases to judge dielectric constant κ. No formation energy or thermal conductivity was compared.", "properties": {"density": {"bar": "met", "least_change_taken_as_resolved": "10%"}, "Young's modulus": {"bar": "missed, with an error in a change of 20%, against a bar of 13% and 44% for predicting no change", "least_change_taken_as_resolved": "22%"}, "refractive index": {"bar": "missed, with an error in a change of 11%, against a bar of 3.5% and 22% for predicting no change", "least_change_taken_as_resolved": "13%"}, "mean bond length": {"bar": "missed, with an error in a change of 2.7% among films, against a bar of 2% and 22% for predicting no change", "least_change_taken_as_resolved": "4%"}, "mean coordination number": {"bar": "missed, with an error in a change of 13% (15% among films), against a bar of 10% and 69% for predicting no change", "least_change_taken_as_resolved": "17%"}}, "failed": {"Tauc gap, between like materials": "an error in a change of 29%, against a bar of 9% and 24% for predicting no change"}}, "atoms_in_the_cell": {"Ge": 25, "In": 18, "Se": 53}, "density_g_per_cm3": 5.075, "youngs_modulus_gpa": 30.86, "mean_coordination": 3.188, "mean_bond_length_angstrom": 2.59, "formation_energy_ev_per_atom": -0.333, "bulk_modulus_gpa": 23.074, "shear_modulus_gpa": 12.082, "failures": [], "structure_from_the_learned_potential": {"cubic_cell_side_angstrom": 13.863, "positions_angstrom": {"Ge": [[12.711, 11.006, 1.489], [1.026, 6.364, 1.229], [1.126, 13.489, 11.111], [8.492, 11.071, 10.773], [6.975, 9.062, 4.878], [4.597, 10.345, 2.585], [10.437, 11.416, 9.175], [11.405, 4.5, 1.75], [12.993, 1.444, 9.996], [7.416, 8.843, 10.623], [11.721, 8.412, 1.605], [0.85, 2.622, 1.159], [7.604, 2.08, 1.062], [11.06, 2.299, 12.871], [2.255, 9.69, 1.968], [5.352, 3.076, 7.397], [9.406, 7.463, 10.19], [7.87, 11.718, 2.8], [1.427, 7.054, 8.468], [0.185, 10.763, 6.401], [2.726, 5.835, 13.192], [3.631, 5.664, 7.917], [8.783, 7.132, 2.595], [5.318, 8.12, 9.527], [7.567, 4.829, 12.435]], "In": [[5.007, 10.056, 12.895], [10.676, 4.093, 9.609], [2.128, 1.306, 7.502], [11.015, 0.706, 2.506], [10.806, 11.363, 5.531], [11.937, 12.067, 13.001], [1.473, 9.255, 11.478], [4.52, 13.213, 9.978], [7.774, 0.836, 10.135], [13.719, 3.822, 7.362], [9.479, 8.26, 13.853], [4.136, 2.777, 0.479], [5.197, 5.76, 3.295], [7.375, 13.589, 6.669], [8.229, 3.238, 4.409], [2.815, 2.805, 4.486], [11.316, 8.135, 7.541], [3.59, 10.494, 7.048]], "Se": [[5.794, 11.387, 4.425], [12.546, 9.23, 5.344], [0.522, 2.02, 5.505], [7.73, 2.441, 6.856], [3.958, 9.98, 10.458], [11.155, 0.248, 11.374], [2.099, 11.295, 5.076], [5.383, 11.77, 0.88], [5.716, 11.915, 7.947], [9.536, 10.775, 12.951], [6.415, 1.942, 3.09], [7.548, 5.802, 4.534], [12.681, 3.638, 11.274], [1.177, 11.651, 1.32], [1.241, 7.914, 3.124], [13.017, 1.087, 0.641], [13.727, 11.267, 11.162], [13.463, 6.368, 6.961], [1.931, 3.473, 8.942], [9.13, 0.291, 0.751], [6.087, 1.666, 13.18], [11.417, 8.698, 10.112], [12.245, 12.45, 3.412], [12.987, 7.137, 13.849], [1.894, 3.226, 12.968], [10.808, 2.966, 3.82], [9.514, 6.06, 8.226], [9.309, 10.044, 7.324], [0.14, 4.427, 2.587], [9.816, 6.097, 12.111], [9.147, 9.51, 3.619], [4.671, 5.99, 10.213], [8.505, 4.293, 0.874], [2.055, 12.967, 8.775], [4.902, 8.163, 7.171], [3.24, 13.058, 12.238], [5.88, 8.29, 2.613], [5.368, 1.864, 9.628], [2.696, 1.432, 2.244], [8.955, 13.161, 4.617], [11.114, 6.513, 3.294], [4.853, 5.258, 0.76], [4.315, 1.23, 5.996], [6.896, 12.689, 11.584], [0.675, 6.915, 10.758], [12.683, 12.545, 7.069], [1.269, 9.579, 8.269], [9.36, 13.667, 8.377], [3.163, 5.292, 4.713], [8.873, 2.963, 11.174], [2.898, 8.63, 13.716], [11.558, 2.465, 7.822], [6.797, 8.087, 12.82]]}}, "structure_relaxed_by_dft": {"cubic_cell_side_angstrom": 13.82, "positions_angstrom": {"Ge": [[12.774, 10.998, 1.469], [0.866, 6.396, 0.971], [1.091, 13.38, 11.154], [8.468, 11.029, 10.713], [7.205, 9.203, 5.179], [4.168, 10.544, 3.049], [10.465, 11.404, 9.168], [11.202, 4.438, 1.618], [12.96, 1.448, 9.913], [7.355, 8.823, 10.598], [11.609, 8.387, 1.57], [0.825, 2.658, 0.972], [7.615, 1.977, 0.99], [11.039, 2.232, 12.878], [2.286, 9.597, 1.786], [5.334, 2.98, 7.259], [9.393, 7.468, 10.21], [7.909, 11.759, 2.767], [1.541, 6.909, 8.375], [0.253, 10.707, 6.418], [2.746, 5.898, 13.051], [3.707, 5.428, 7.796], [8.631, 7.147, 2.656], [5.306, 8.0, 9.484], [7.442, 4.787, 12.386]], "In": [[4.909, 10.487, 12.888], [10.622, 4.14, 9.656], [2.057, 1.224, 7.411], [10.986, 0.598, 2.627], [10.952, 11.399, 5.396], [11.894, 12.144, 13.01], [1.456, 9.176, 11.397], [4.466, 13.145, 9.95], [7.68, 0.836, 10.038], [13.604, 3.793, 7.298], [9.179, 8.215, 0.093], [4.186, 2.941, 0.602], [5.014, 5.98, 3.564], [7.4, 13.328, 6.503], [8.118, 3.202, 4.329], [2.653, 2.805, 4.433], [11.314, 8.116, 7.509], [3.686, 10.386, 7.071]], "Se": [[6.323, 11.606, 4.775], [12.545, 9.188, 5.316], [0.379, 1.94, 5.454], [7.674, 2.237, 6.771], [3.941, 9.845, 10.388], [11.108, 0.265, 11.254], [2.225, 11.188, 5.05], [5.32, 11.773, 1.28], [5.706, 11.798, 8.091], [9.595, 10.648, 12.839], [6.483, 1.646, 3.03], [7.325, 5.638, 4.798], [12.699, 3.625, 11.195], [1.262, 11.609, 1.114], [1.065, 7.873, 2.875], [12.997, 1.031, 0.549], [13.639, 11.199, 11.109], [13.446, 6.34, 6.869], [1.959, 3.467, 8.796], [9.298, 0.342, 0.581], [6.008, 1.712, 13.115], [11.467, 8.622, 10.089], [12.599, 12.493, 3.423], [12.799, 7.207, 13.573], [2.038, 3.271, 12.825], [10.733, 3.0, 3.732], [9.456, 6.085, 8.217], [9.388, 10.067, 7.259], [0.098, 4.471, 2.376], [9.719, 6.063, 12.114], [9.215, 9.504, 3.54], [4.789, 5.823, 10.153], [8.382, 4.243, 0.917], [2.006, 12.883, 8.789], [4.967, 8.036, 7.101], [3.287, 12.918, 12.263], [5.665, 8.506, 3.132], [5.268, 1.857, 9.549], [2.628, 1.469, 2.164], [9.298, 13.288, 4.504], [11.001, 6.456, 3.167], [4.754, 5.433, 0.981], [4.217, 1.171, 5.872], [6.919, 12.645, 11.623], [0.801, 6.762, 10.694], [12.66, 12.438, 7.194], [1.369, 9.454, 8.241], [9.302, 13.549, 8.314], [2.901, 5.299, 4.868], [8.776, 2.948, 11.128], [2.994, 8.62, 13.528], [11.445, 2.432, 7.863], [6.639, 8.252, 12.83]]}}, "run_times": ["melt and quench on a learned NEP in LAMMPS, and an anneal on PET-MAD-S 1.6, 6 runs (96 to 104 atoms): 1,076 to 1,614 s each on 4 vCPUs (AMD EPYC).", "r²SCAN+rVV10 relaxation in VASP, 6 runs (96 to 104 atoms): 539 to 1,542 s each on 16 vCPUs (AMD EPYC).", "r²SCAN response to a field in VASP, 4 runs (96 to 104 atoms): 1,726 to 3,293 s each on 16 vCPUs (AMD EPYC, Intel Xeon).", "r²SCAN+rVV10 force constants in VASP, 4 runs (96 to 104 atoms): 478 to 898 s each on 16 vCPUs (AMD EPYC, Intel Xeon).", "r²SCAN+rVV10 elastic constants in VASP, 6 runs (96 to 104 atoms): 690 to 1,358 s each on 16 vCPUs (AMD EPYC, Intel Xeon).", "HSE06 levels in VASP, 4 runs (96 to 104 atoms): 126 to 795 s each on 16 vCPUs (AMD EPYC, Intel Xeon).", "r²SCAN optical spectrum in VASP, 4 runs (96 to 104 atoms): 438 to 585 s each on 16 vCPUs (AMD EPYC, Intel Xeon)."]}